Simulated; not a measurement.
{"formula": "V2Fe2Co2GaAl", "space_group": "P-4m2", "property": "electric field gradients and quadrupole couplings", "method": {"name": "r²SCAN", "program": "dft", "known_error": "In our tests on 74 crystals, none a known magnet or with a U, 83 quadrupole couplings lay typically 10% from the measured ones, but small ones can be far off, and in four salts with nearly degenerate d orbitals Fe's Mössbauer splittings were mostly 1.6 to 3 times too large."}, "notes": ["The gradients are for atoms at rest. Vzz is the tensor's principal value of largest size. A coupling is the size of eQVzz/h, for the isotope's tabulated quadrupole moment Q (Stone, IAEA, INDC(NDS)-0833, 2021). A site's number counts its element's sites in the structure's order.", "The gradients are those of the magnetic state, whose order, uneven filling of the orbitals or slight distortion can give a site a gradient or an asymmetry that the structure's symmetry forbids. Where it makes a site's atoms differ, the largest is given. An NQR line leaves out the hyperfine field of that order, which would split it.", "The remaining notes are on the crystal's structure and ground state.", "r²SCAN puts the magnetic metals Cr, Fe and Co too low in energy beside many of their compounds, so one that has been made can seem unstable, most of all where that element is among its competing phases.", "r²SCAN can give a metal moments that are too large, or that the real one lacks, and can choose the wrong order."], "caution": "The crystal's structure or ground state is in some doubt; see the notes after the results.", "structure": {"cell": {"a": 4.033, "c": 5.81}, "sites": [["V", "1a", 0, 0, 0], ["V", "1c", 0.5, 0.5, 0.5], ["Fe", "2g", 0, 0.5, 0.2506], ["Co", "2g", 0, 0.5, 0.7487], ["Ga", "1b", 0.5, 0.5, 0], ["Al", "1d", 0, 0, 0.5]], "relaxed_in": "r²SCAN", "starting_structure": "a calculated one from the Open Quantum Materials Database"}, "values": {"sites": {"V1": {"Vzz_1e21_V_per_m2": -1.3, "asymmetry": 0.04, "isotope": "51V", "quadrupole_coupling_size_MHz": 1.63, "highest_NQR_line_MHz": 0.35}, "V2": {"Vzz_1e21_V_per_m2": 1.16, "asymmetry": 0.33, "isotope": "51V", "quadrupole_coupling_size_MHz": 1.46, "highest_NQR_line_MHz": 0.31}, "Fe": {"Vzz_1e21_V_per_m2": 0.41, "asymmetry": 0.26}, "Co": {"Vzz_1e21_V_per_m2": -0.35, "asymmetry": 0.77, "isotope": "59Co", "quadrupole_coupling_size_MHz": 3.54, "highest_NQR_line_MHz": 0.711}, "Ga": {"Vzz_1e21_V_per_m2": -0.34, "asymmetry": 0.58, "isotope": "69Ga", "quadrupole_coupling_size_MHz": 1.39, "highest_NQR_line_MHz": 0.733}, "Al": {"Vzz_1e21_V_per_m2": 0.04, "asymmetry": 0.22, "Vzz_axis": "at right angles to c", "isotope": "27Al", "quadrupole_coupling_size_MHz": 0.147, "highest_NQR_line_MHz": 0.044}}}, "ground_state": {"method": "r²SCAN", "program": "dft", "energy_above_hull_meV_per_atom": 23, "magnetic_order": "antiferromagnetic"}, "notes_on_the_results": {"notes": ["By Löwdin's projections, Al's p orbital along the axis of Vzz holds 0.95 electrons, and the two across it 0.94 each on average. These counts move charge from anions to cations, so they compare only between sites with like neighbours, and to about 0.03 electron. In our tests an imbalance of under 0.2 electron followed the gradient poorly.", "At V1, V2, Fe, Co and Ga, a coarser mesh of k-points may change the gradient by up to a quarter, or by 0.04 × 10²¹ V/m² where it is small.", "The remaining notes are on the crystal's structure and ground state.", "In its magnetic order, a distortion strains the crystal by up to 1.9%, which is averaged out in the structure that is given."]}, "run_times": {"this_property": ["r²SCAN single point with electric field gradients, 2 runs (16 atoms, spin-polarised): 1.8 min (432 k-points) and 3.3 min (972 k-points) on 16 vCPUs (AMD EPYC).", "r²SCAN single point (16 atoms, 432 k-points, spin-polarised): 2.1 min on 16 vCPUs (AMD EPYC).", "Together these used 1.9 vCPU-hours."]}}